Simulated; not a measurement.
{"formula": "In6GeBr8", "space_group": "R-3", "property": "Bader charges", "method": {"name": "r²SCAN+rVV10, with Bader's analysis of the density", "program": "our DFT code", "known_error": "In our tests on over 100 crystals, our DFT code's and VASP's mean charges of an element differed by 0.01 e in the median, and by about 0.3 e at most, in perchlorates, where our DFT code's match a calculation with all the electrons."}, "notes": ["A Bader charge is not an oxidation state: in a salt it's usually smaller, and in an alloy it also counts how the atoms share the space.", "Our own script averages the atoms' charges, and gives any maximum of the density on a bond between two like atoms of a non-metal or metalloid to those atoms.", "The remaining notes are on the crystal's structure and ground state.", "The gap of a halide in r²SCAN+rVV10 is typically 25 to 35% too narrow, by our tests."], "caution": "The crystal's structure or ground state is in some doubt; see the notes after the results.", "values": {"mean_charges_e": {"In": 0.71, "Ge": 0.98, "Br": -0.66}, "mean_basin_volumes_Å3": {"In": 31.2, "Ge": 17.0, "Br": 36.1}}, "structure": {"cell": {"a": 9.746, "c": 18.346}, "sites": [["In", "18f", 0.0147, 0.3975, 0.9206], ["Ge", "3a", 0, 0, 0], ["Br", "6c", 0, 0, 0.3012], ["Br", "18f", -0.0121, 0.2291, 0.0861]], "relaxed_in": "r²SCAN+rVV10", "starting_structure": "a calculated one from the Alexandria database"}, "ground_state": {"method": "r²SCAN+rVV10", "program": "our DFT code", "energy_above_hull_meV_per_atom": 101, "magnetic_order": "none"}, "notes_on_the_results": {"notes": ["The basins leave out 2% of the cell, where the density is under 0.001 electrons per bohr³.", "The remaining notes are on the crystal's structure and ground state.", "The crystal's relaxation moved far from the starting structure."]}, "run_times": {"this_property": ["Our DFT code, r²SCAN+rVV10 single point with Bader charges (15 atoms, 80 k-points): 16 s on 16 vCPUs (Intel Xeon)."]}}